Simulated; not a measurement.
{"formula": "La2ScZn3Ga4", "space_group": "P-4m2", "property": "Bader charges", "method": {"name": "r²SCAN, with Bader's analysis of the density", "program": "our DFT code", "known_error": "In our tests on over 100 crystals, our DFT code's and VASP's mean charges of an element differed by 0.01 e in the median, and by about 0.3 e at most, in perchlorates, where our DFT code's match a calculation with all the electrons."}, "notes": ["Sites are numbered by element in the order of the structure's list, and are given only where an element's atoms differ by 0.05 e or more.", "A Bader charge is not an oxidation state: in a salt it's usually smaller, and in an alloy it also counts how the atoms share the space.", "Our own script averages the atoms' charges, and gives any maximum of the density on a bond between two like atoms of a non-metal or metalloid to those atoms.", "Electrons between the atoms, as in an electride, count as an atom's unless the density has a maximum there."], "structure": {"cell": {"a": 4.335, "c": 11}, "sites": [["La", "2g", 0, 0.5, 0.2625], ["Sc", "1a", 0, 0, 0], ["Zn", "1b", 0.5, 0.5, 0], ["Zn", "2g", 0, 0.5, 0.6275], ["Ga", "1c", 0.5, 0.5, 0.5], ["Ga", "1d", 0, 0, 0.5], ["Ga", "2g", 0, 0.5, 0.8529]], "relaxed_in": "r²SCAN", "starting_structure": "a calculated one from the Alexandria database"}, "values": {"mean_charges_e": {"La": 1.45, "Sc": 1.42, "Zn": -0.39, "Ga": -0.79}, "charges_of_unlike_sites_e": {"Zn1": -0.47, "Zn2": -0.34, "Ga1": -0.35, "Ga2": -0.36, "Ga3": -1.22}, "mean_basin_volumes_Å3": {"La": 23.6, "Sc": 12.6, "Zn": 18.7, "Ga": 22.7}}, "ground_state": {"method": "r²SCAN", "program": "our DFT code", "energy_above_hull_meV_per_atom": 75, "magnetic_order": "none"}, "run_times": {"this_property": ["Our DFT code, r²SCAN single point with Bader charges (10 atoms, 432 k-points): 40 s on 4 vCPUs (AMD EPYC)."]}}